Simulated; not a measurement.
{"formula": "YAm4N5", "space_group": "I4/m", "property": "magnetic ground state among collinear orders", "method": {"name": "r²SCAN", "program": "dft", "known_error": "On compounds of Ce, Yb and the actinides in our tests, it told rightly whether a magnet has a net moment or is an antiferromagnet in 29 of 41, and gave moments to 30 of 43 that have no magnetic order."}, "notes": ["The moments are spins alone, and a site's is that within a sphere whose radius is about 0.4 of its atom's shortest bond.", "A label such as N1 counts that element's sites, in the structure's order.", "The values with spin–orbit coupling rest on a further run, with no atom moved and the spins started along c. All the others leave it out.", "The polarisation is averaged over about 0.1 eV.", "Nearly all the compounds of Am from which the hull is built are copies of like elements' compounds, so a missing competing phase is likelier than usual.", "A partly filled 5f shell has several states in r²SCAN, and a calculation can end in one that is up to 0.1 eV per atom above the lowest, with another gap and another ranking of the magnetic orders. In our tests, r²SCAN's volumes for metals with moments on americium ran from 4 to 15% too large. In our tests against measurement, r²SCAN bound trivalent americium too weakly, by about 0.8 eV for each Am atom, and tetravalent by 0.4. So it can make americium divalent where it really isn't.", "The moments on americium are the spins alone, without the orbital moment. In trivalent americium, the usual kind, the orbital moment cancels the spin, so americium may really have no moment.", "The fillings of the 5f orbitals in these states weren't compared, so some of the difference between them may not be a coupling of the spins.", "r²SCAN can give a metal moments that are too large, or that the real one lacks, and can choose the wrong order."], "caution": "Some of these results are doubtful; see the notes after them.", "values": {"magnetic_order": "ferromagnetic", "kind_of_order_is_decided_in_this_method": true, "net_moment_μB_per_formula_unit": 24.0, "magnetisation_T": 1.81, "site_moments_μB": {"Y": 0.07, "Am": 5.56, "N1": -0.27, "N2": -0.32}, "spin_polarisation_at_fermi_level_percent": 100, "whole_band_gap_of_the_insulating_spin_eV": 1.35, "with_spin_orbit": {"sizes_of_spin_moments_μB": {"Am": 5.33, "N": 0.27}, "net_spin_moment_μB_per_formula_unit": 23.33}, "without_it_on_the_same_k_points": {"sizes_of_spin_moments_μB": {"Am": 5.56, "N": 0.31}, "net_spin_moment_μB_per_formula_unit": 24.0}, "list_of_orders": [{"order": "parallel spins", "energy_meV_per_magnetic_atom": 0}, {"order": "spins opposed in 1/3 of the Am–Am pairs at 3.52 Å, 2/5 at 4.98 Å and 65% at 6.10 Å", "energy_meV_per_magnetic_atom": 112}, {"order": "spins opposed in 39% of the Am–Am pairs at 3.52 Å, 3/5 at 4.98 Å and 3/5 at 6.10 Å", "energy_meV_per_magnetic_atom": 148}, {"order": "spins opposed in 4/9 of the Am–Am pairs at 3.52 Å, 2/5 at 4.98 Å and 7/10 at 6.10 Å", "energy_meV_per_magnetic_atom": 149}, {"order": "spins opposed in half of the Am–Am pairs at 3.52 Å, all at 4.98 Å and half at 6.10 Å", "energy_meV_per_magnetic_atom": 211}]}, "structure": {"cell": {"a": 7.871, "c": 4.98}, "sites": [["Y", "2a", 0, 0, 0], ["Am", "8h", 0.2003, 0.4004, 0], ["N", "2b", 0, 0, 0.5], ["N", "8h", 0.1006, 0.7013, 0]], "relaxed_in": "r²SCAN", "starting_structure": "a guess, made by putting other elements into another crystal's structure, with its cell estimated from like compounds, by learned potentials and a fit to DFT's volumes"}, "ground_state": {"method": "r²SCAN", "program": "dft", "energy_above_hull_meV_per_atom": 18}, "notes_on_the_results": {"notes": ["By their coarse meshes of k-points, the list's energies can be several meV off.", "The pairs that N bridges at over 140° are Am–N–Am at 4.98 Å (179 to 180°).", "This is the lowest state found from 11 collinear starts. The list's distances and energies, per Am, are from rougher runs with fewer k-points, on the structure relaxed from parallel spins. With the two compared states relaxed and with the full k-points, the best other state of short period (spins opposed in 39% of the pairs at 3.52 Å, 3/5 at 4.98 Å and 3/5 at 6.10 Å) lies 137 meV per Am higher. An order that turns over less often, as with two layers up and two down, or unevenly, as with one spin in four, lies closer to parallel spins, at +112 meV per Am in the rougher runs, but isn't counted as the best other state. The list leaves out further states, from +157 up.", "It is a half-metal, with its gap in the minority spin. DFT can miss strong correlation in the 5f bands of americium, so the real states at the Fermi level may be quite different.", "Spin–orbit coupling takes the ground state's density of states at the Fermi level from 0.81 to 1.12 per eV per atom. So large a change may come from a sharp peak, and is then unreliable."]}}